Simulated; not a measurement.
{"film": "amorphous Ga–Zn oxide (Ga:Zn = 5:1)", "defect": "one added H", "method": "Plane-wave PAW DFT in VASP 6.6.1, with the potentials In_d, Ga_d_GW, Zn, O and H, at 450 eV, in a periodic amorphous cell of about 72 metal atoms, made self-consistent at the one k-point (¼, ¼, ¼). Each run begins with a rough one in PBEsol, which in a charged cell gives a BRMIX warning, as it starts from neutral atoms. Every run is a single point at a structure that r²SCAN relaxed in our DFT code, in a cell that a learned potential had quenched. A defect's structure is a minimum from a search about one site. It needn't be the lowest there, nor its charge the stable one. The cell has one defect for about 100 O, and a uniform background cancels any charge. Its O are matched to the perfect film's by the least movement, which also names any vacant site, and a distance from the defect is from the nearest of that site and its H. r²SCAN and LAK are meta-GGAs, and HSE06 is a screened hybrid. A quadrupole coupling, as NMR sees it, is C_Q = eQV_zz/h, where V_zz is the largest principal value in size of the electric field gradient at the nucleus, with the atoms at rest and no spin. η is that tensor's asymmetry, from 0 to 1, and near 1 the sign of C_Q means little. Q is 2.85783 for ²H, −25.58 for ¹⁷O, 772 for ¹¹⁵In, 107 for ⁷¹Ga and 122 for ⁶⁷Zn, in mb (Pyykkö, Mol. Phys. 116, 1328, 2018), the last good to 8%. The cores are frozen, so their polarisation is left out. The atoms described are any H, any hydroxyl's O, the nearest metal to any H on metal and, where electrons are trapped, the nearby metal or pair of metals whose spheres gain most s electrons in r²SCAN. Beside an H, those must also match the metals that hold the electrons in our DFT code. If that leaves no O or no metal, the most changed one is added, which is that within 4 Å whose 1s level the defect moves most, up or down. In, Ga and Zn count as bonded to O within 2.65, 2.35 and 2.5 Å, and to H within 2.45, 2.2 and 2.25, and H to O within 1.3.", "film's_making": "The film is modelled by 8 cubic, periodic and stoichiometric cells of 174 atoms, with no surface and no hydrogen of their own. A learned potential cooled each from a melt, at 10 K/ps from 1,900 to 700 K, at no pressure. r²SCAN relaxed the cells to zero pressure, though a cube keeps a shear stress of about 1 GPa, and aged them: it put a vacancy (neutral, and +2) or a proton at each O, or a hydride beside each metal atom, relaxed, undid that and relaxed again, and kept any form that was over 0.04 eV lower with no O–O or metal–metal bond. A wider search can still find lower ones. A sputtered or ALD film isn't made so, and its structure may differ.", "known_errors": "Against PySCF's r²SCAN with all electrons in 11 small molecules, the gradients at In, Ga and Zn were on average 10 to 12% too small with the usual potentials, and 2 to 4% with semicore ones, which free the next s and p shells. With either they were about 4% too small at O, and 3% too large at H. In four cells of amorphous InGaZnO₄, semicore potentials raised In's by 10%, Ga's by 9% and Zn's by 4%. No value here is corrected for that. In five defects' cells with the usual potentials, a cutoff of 600 eV or four k-points moved an element's in r²SCAN by under 1% on average. No larger cell was tried, and no second code has repeated a film.", "lab_check": "Against seven measured couplings of Zn, Ga and O in crystalline oxides and hydroxides, r²SCAN's median miss was 20%, which misses our bar of 15%, LAK's 20% and HSE06's 18%. r²SCAN's were 20 to 26% too small at three Ga, 43% at the one Zn, and up to 17% too large at three O. With semicore potentials, which we tried afterwards, its median miss was 18%. We found none at In or H, or in a film.", "series": "Quadrupole couplings: added H atoms in amorphous Ga–Zn oxide (Ga:Zn = 5:1)", "cell": {"name": "cell 2, site 161", "atoms_with_no_defect": "Ga60 Zn12 O102", "side_Å": 12.89, "film's_density_g/cm³": 5.2}, "charge": "−1", "hydrogen_is": "a hydroxyl", "atoms_within_4_Å_of_the_defect_or_described_below,_by_their_numbers_in_this_cell,_xyz_in_Å": "H 174: 0.00 0.00 0.00; O 153: -0.76 -0.60 0.09; O 94: 1.65 1.54 -0.44; Zn 66: -2.27 0.59 0.44; Ga 55: 0.02 -2.40 0.16; O 114: 1.34 -1.64 1.34; O 79: -1.32 1.80 1.73; O 161: 0.16 -2.20 -1.78; Ga 33: 0.62 -0.54 2.74; Ga 30: 2.40 0.58 -1.81; O 91: 1.12 0.56 -3.25; O 166: 2.75 -1.23 -1.84; O 163: -1.50 1.87 -2.61; O 160: -0.38 3.56 -0.25; O 142: -3.40 -0.31 -1.18; Ga 29: -0.29 3.25 1.58; Ga 11: 1.31 3.32 -0.98; O 165: -1.58 -3.28 0.79; O 105: -3.07 2.15 -0.50; Ga 48: -1.21 1.06 3.45; Zn 64: 2.88 2.30 1.10; Ga 37: -2.81 0.51 -2.71; O 106: -3.48 0.07 1.89; Ga 56: -1.88 3.25 -1.33", "about_this_form": ["Its H is bonded as at charge +1, and metals nearby trap the two further electrons. Except in Ga-rich films with no In, such forms nearly always lie over their site's form at +1 in HSE06, even with the Fermi level at the conduction edge.", "The film doesn't go back once this defect is undone, so its changes include a lasting rearrangement."], "nuclei": [{"nucleus": "²H of atom 174", "is": "a hydroxyl's H", "neighbours_(and_how_many_O_each_metal_has)": "nearest O at 0.969 and 2.30 Å; its O has Zn at 1.95 Å (5 O), Ga at 1.96 Å (5 O)", "C_Q_MHz": {"r²SCAN": 0.286, "LAK": 0.286, "HSE06": 0.287}, "η": {"r²SCAN": 0.09, "LAK": 0.09, "HSE06": 0.09}}, {"nucleus": "¹⁷O of atom 153", "is": "a hydroxyl's O", "neighbours_(and_how_many_O_each_metal_has)": "Zn at 1.95 Å (5 O), Ga at 1.96 Å (5 O); H at 0.969 Å", "from_the_defect_Å": 0.97, "in_the_perfect_film": "Ga at 1.89 Å (5 O), Ga at 1.90 Å (5 O), Zn at 1.90 Å (5 O)", "moved_from_there_Å": 0.56, "in_the_perfect_film_in_r²SCAN": {"C_Q_MHz": 4.69, "η": 0.14}, "C_Q_MHz": {"r²SCAN": 7.92, "LAK": 7.76, "HSE06": 8.01}, "η": {"r²SCAN": 0.75, "LAK": 0.86, "HSE06": 0.74}}, {"nucleus": "⁷¹Ga of atom 33", "is": "a metal with a share of the trapped electrons", "neighbours": "O at 1.92, 1.97 and 1.98 Å; nearest metal Ga at 2.54 Å", "from_the_defect_Å": 2.86, "in_the_perfect_film": "O at 1.89, 1.90, 1.91, 1.96 and 2.16 Å; nearest metal Ga at 2.90 Å", "moved_from_there_Å": 1.52, "s_electrons_gained_in_r²SCAN": 0.24, "in_the_perfect_film_in_r²SCAN": {"C_Q_MHz": -11.6, "η": 0.6}, "C_Q_MHz": {"r²SCAN": -26.8, "LAK": -28.6, "HSE06": -28.7}, "η": {"r²SCAN": 0.71, "LAK": 0.67, "HSE06": 0.69}}], "other_atoms_within_4_Å": {"columns": "the atom (and its neighbours), its distance from the defect in Å, C_Q in MHz in the perfect film in r²SCAN, the same here in r²SCAN, LAK and HSE06, and η here in r²SCAN", "rows": ["O 94 (Ga2Zn) 2.30 5.43 4.10 3.87 4.23 0.53", "Zn 66 (5 O) 2.39 -23.9 9.4 9.4 9.3 0.79", "Ga 55 (5 O) 2.40 -14.2 -10.1 -10.0 -10.3 0.57", "O 114 (Ga3) 2.51 5.27 5.39 5.03 5.59 0.24", "O 79 (Ga2Zn, was Ga3Zn) 2.82 3.56 5.60 5.22 5.81 0.40", "O 161 (Ga3) 2.83 5.65 5.84 5.51 6.01 0.22", "Ga 30 (4 O) 3.06 22.3 20.8 21.0 21.3 0.73", "O 91 (Ga3) 3.48 5.74 5.24 4.87 5.43 0.09", "O 166 (Ga3) 3.53 5.94 5.59 5.16 5.84 0.59", "O 163 (Ga3) 3.54 5.78 5.93 5.49 6.18 0.15", "O 160 (Ga3) 3.59 6.12 6.14 5.77 6.33 0.52", "O 142 (Ga2Zn) 3.62 -5.03 -5.46 -5.17 -5.66 0.69", "Ga 29 (4 O) 3.62 9.5 -13.5 -13.5 -14.2 0.27", "Ga 11 (4 O, was 5 O) 3.70 -17.2 -18.9 -19.0 -19.7 0.36", "O 165 (Ga3) 3.73 5.86 5.49 5.26 5.60 0.37", "O 105 (Ga2Zn) 3.78 5.46 5.03 -4.78 5.19 0.98", "Ga 48 (4 O) 3.81 -16.9 31.0 31.8 32.1 0.66", "Zn 64 (4 O) 3.85 -16.3 -20.0 -20.2 -20.9 0.70", "Ga 37 (4 O) 3.94 -16.7 -16.8 -16.7 -17.3 0.41", "O 106 (Ga2Zn) 3.96 5.00 5.00 4.67 5.22 0.84", "Ga 56 (4 O) 3.99 -18.3 -18.6 -18.7 -19.4 0.82"]}, "run_times": ["r²SCAN ground state, with core levels and field gradients, in VASP, 2 runs (174 to 175 atoms): 493 to 723 s each on 16 vCPUs (Intel Xeon).", "LAK ground state, with core levels and field gradients, in VASP (175 atoms): 661 s on 16 vCPUs (Intel Xeon).", "HSE06 ground state, with core levels and field gradients, in VASP (175 atoms): 3,064 s on 16 vCPUs (Intel Xeon)."]}